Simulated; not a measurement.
{"formula": "YMgAu2", "space_group": "Fm-3m", "property": "orbital make-up of the electronic states", "method": {"name": "r²SCAN, with Löwdin's projections of the states", "program": "our DFT code", "known_error": "In our tests on 61 crystals, our DFT code and VASP agreed within 0.05 eV on a centre and 1 point on a share nine times in ten, but another choice of orbitals often changes a share by 10 to 60% of itself, and typically moves a centre by 0.1 eV, or by 0.3 for an early metal's d and 0.7 for a metal's p."}, "notes": ["Our DFT code projects the states on free atoms' orbitals, made orthogonal by Löwdin's method, and our own script averages over energy, so counts and shares are approximate.", "A shell's centre is the mean energy of the middle 80% of its filled states, over all its element's atoms, and its marks are the means around their 10% and 90% points. Its count includes its share of the bonds, so a formally empty shell has one too.", "Energies are from the Fermi level, and states are counted down to −12 eV, or −17 for Y 4d. A shell may have gaps between its marks, so its centre is a mean and needn't be a level. Weight in a distant band can pull a mark far out, and the centre too.", "Densities of states are of both spins, and are converged to about 5%, except beside narrow peaks and in dips. Those at the Fermi level are averaged over about 0.1 eV, so beside a steep edge they take in its tail.", "The d shell of Y is wide enough to take in part of the neighbours' states, so its weight in the filled states and at the Fermi level can be too high.", "These states are calculated without spin–orbit coupling, which would split Au 5d."], "caution": "Some of these results are doubtful; see the notes after them.", "structure": {"cell": {"a": 6.897}, "sites": [["Y", "4a", 0, 0, 0], ["Mg", "4b", 0.5, 0.5, 0.5], ["Au", "8c", 0.25, 0.25, 0.25]], "relaxed_in": "r²SCAN", "starting_structure": "a calculated one from the Materials Project"}, "values": {"filled_shells": {"Y 4d": {"electrons_per_atom": 2.5, "centre_eV": -2.71, "lower_mark_eV": -5.8, "upper_mark_eV": -0.3}, "Au 5d": {"electrons_per_atom": 9.7, "centre_eV": -4.91, "lower_mark_eV": -5.7, "upper_mark_eV": -3.9}}, "states_at_the_fermi_level_per_eV_per_atom": 0.47, "mean_states_per_eV_per_atom_in_ranges_from_the_fermi_level": {"−1.5 to 0 eV": 0.4, "−0.3 to 0 eV": 0.5, "0 to 0.3 eV": 0.48, "0 to 1.5 eV": 0.36}, "shares_at_the_fermi_level_percent": {"Y 4d": 49, "Au 5d": 8, "the rest": 43}, "states_at_the_fermi_level_per_eV_per_atom_of_its_element": {"Y 4d": 0.93, "Au 5d": 0.071}}, "ground_state": {"method": "r²SCAN", "program": "our DFT code", "energy_above_hull_meV_per_atom": 9, "magnetic_order": "none"}, "notes_on_the_results": {"notes": ["Within 1.5 eV of the Fermi level the density of states, per eV and atom and averaged over about 0.1 eV, is highest (0.61) at −0.40 eV. It stays above half of that from −0.97 to +0.72 eV. Within 1.5 eV of the Fermi level it is lowest (0.23) at the lower end of that range.", "The rest of the states lies in shells that aren't named, such as most elements' outer s, or in no orbital, as between the atoms. At the Fermi level it is so large that the named shells are a poor description. Most metals' empty p shells aren't projected on, so their neighbours' counts and shares take in part of that weight.", "The remaining notes are on the crystal's structure and ground state.", "The crystal lies 9 meV per atom above another structure of this formula, one from OQMD in space group P6_3/mmc."]}, "run_times": {"this_property": ["Our DFT code, r²SCAN single point with density of states (4 atoms, 9×9×9 k-mesh, 17×17×17 k-mesh for the density of states): 12 s on 4 vCPUs (AMD EPYC)."]}}